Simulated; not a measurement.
{"formula": "Ba4Au3Ge20", "space_group": "Pm-3n", "property": "relaxed structure and ground state", "method": {"name": "MS2", "program": "VASP 6.6.1", "in_general": "The crystal is relaxed with density functional theory in VASP, a plane-wave PAW code, using MS2, a meta-GGA functional, with spin. DFT starts from a learned potential's guess (PET-MAD or PET-OMat) where that lies near the starting structure, and from the starting structure too where the guess goes far. A few collinear magnetic orders are tried wherever a moment survives, and the relaxation keeps the starting symmetry unless such an order lowers it. All this is at 0 K, for perfectly ordered crystals, without zero-point energy, spin–orbit coupling, a Hubbard U or long-range dispersion forces. VASP gives the energies, forces and stresses, and our own optimiser moves the atoms and the cell, with the stress corrected for the finite cutoff. In our tests, runs on one structure settled in states up to 0.17 eV per atom apart, and volumes were up to 8% too small."}, "values": {"volume_Å3_per_atom": 22.98, "density_g_per_cm3": 6.94, "formation_energy_eV_per_atom": -0.347, "band_gap_eV": 0.0, "magnetic_order": "none"}, "structure": {"cell": {"a": 10.747}, "sites": [["Ba", "2a", 0, 0, 0], ["Ba", "6c", 0.25, 0, 0.5], ["Au", "6d", 0.25, 0.5, 0], ["Ge", "16i", 0.1833, 0.1833, 0.1833], ["Ge", "24k", 0, 0.1171, 0.309]], "relaxed_in": "MS2", "starting_structure": "a calculated one from the Materials Project", "before_relaxation": {"space_group": "Pm-3n", "cell": {"a": 11.004}, "sites": [["Ba", "2a", 0, 0, 0], ["Ba", "6c", 0.25, 0, 0.5], ["Au", "6d", 0.25, 0.5, 0], ["Ge", "16i", 0.1831, 0.1831, 0.1831], ["Ge", "24k", 0, 0.1167, 0.3086]]}}, "notes_on_the_results": {"notes": ["Relaxed Ba₄Au₃Ge₂₀: space group Pm-3n, 54 atoms in the primitive cell, 22.98 Å³ per atom, 6.94 g/cm³", "Neighbours: Ba1 has 20 Ge (8 at 3.41 and 12 at 3.55 Å). Ba2 has 20 Ge (8 at 3.61, 8 at 4.00 and 4 at 4.16 Å) and 4 Au at 3.80 Å. Au has 4 Ge at 2.50 Å and 4 Ba at 3.80 Å. Ge1 has 4 Ge (1 at 2.48 and 3 at 2.49 Å), 4 Ba (1 at 3.41 and 3 at 4.00 Å) and 3 Au at 4.00 Å [9 more Ge at 3.94 to 4.02 Å]. Ge2 has 3 Ge (2 at 2.49 and 1 at 2.52 Å), 1 Au at 2.50 Å and 4 Ba (1 at 3.55, 2 at 3.61 and 1 at 4.16 Å) [11 more Ge at 4.02 to 4.11 Å].", "Formation energy: −0.347 eV per atom, from bcc Ba (space group Im-3m), fcc Au (space group Fm-3m) and Ge (space group Fd-3m).", "Magnetism: no moments survive from a start with parallel spins.", "Band gap (MS2): none, so it is a metal. Its Fermi level lies about 0.2 eV below a gap of about 0.4 eV, with 2 holes between them for every 54 atoms. The density of states at the Fermi level, averaged over about 0.1 eV, is 0.29 per eV per atom."]}, "run_times": {"this_calculation": ["The learned potential PET-MAD, first guess at the structure, which DFT may not use (54 atoms): 13 s on 4 vCPUs (AMD EPYC).", "VASP, MS2 single point (54 atoms, 4 k-points, spin-polarised, light settings): 22 min on 16 vCPUs (AMD EPYC).", "VASP, MS2 single point (54 atoms, 54 k-points): 41 min on 32 vCPUs (Intel Xeon).", "The learned potential PET-OMat, finite-difference Hessian to precondition DFT's relaxation (54 atoms): 11 s on 4 vCPUs (AMD EPYC).", "VASP, MS2 relaxation (54 atoms, 3×3×3 k-mesh, 4 steps): 79 min on 32 vCPUs (AMD EPYC).", "VASP, MS2 single point with band energies (54 atoms, 54 k-points, bands at 26 k-points): 2.6 h on 32 vCPUs (Intel Xeon).", "Together these used 152 vCPU-hours."]}}